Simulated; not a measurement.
{"formula": "Mg2Pt5ZnSi2", "space_group": "P4/mbm", "property": "relaxed structure and formation energy", "method": {"name": "r²SCAN", "program": "our DFT code", "known_error": "On alloys and other crystals with few anions or none in our tests, it missed measured formation enthalpies by 0.05 eV per atom and volumes by 1.5% on average. Its competing phases and elements may have used any of our builds. Put on one zero, their energies agreed within 0.13 meV per atom in nine of ten, but about one magnetic run in fifty ended in another state."}, "notes": ["A learned potential took the relaxation's first steps, and DFT finished it. No distortion of lower symmetry was looked for, except any that an order of spins or orbitals brings, so the crystal may be unstable against one.", "The values with spin–orbit coupling rest on a further run, with no atom moved. All the others leave it out. In our tests on six compounds, our DFT code and VASP differed by 0.01 eV per atom on average in the coupling's effect on the formation energy.", "The hull is built from a list of measured and predicted phases of these elements, in the same method. Most of those were relaxed by a learned potential and then loosely by DFT, which in a few left the potential's cell as it was.", "In our tests the cohesive energies of 22 transition metals missed by 0.4 eV per atom on average, and a compound carries its elements' errors in proportion.", "The states at the Fermi level are averaged over about 0.1 eV.", "A label such as Pt1 counts that element's sites, in the structure's order.", "The formation energy is relative to hcp Mg, fcc Pt, hcp Zn and diamond Si.", "Our list of phases has no other structure of this formula, so none was compared."], "structure": {"cell": {"a": 9.295, "c": 3.562}, "sites": [["Mg", "4g", 0.1705, 0.6705, 0], ["Pt", "2c", 0, 0.5, 0.5], ["Pt", "8j", 0.0744, 0.2028, 0.5], ["Zn", "2a", 0, 0, 0], ["Si", "4g", 0.3697, 0.8697, 0]], "relaxed_in": "r²SCAN", "before_relaxation": {"source": "a calculated one from the Alexandria database", "space_group": "P4/mbm", "cell": {"a": 9.385, "c": 3.583}, "sites": [["Mg", "4g", 0.1704, 0.6704, 0], ["Pt", "2c", 0, 0.5, 0.5], ["Pt", "8j", 0.075, 0.2022, 0.5], ["Zn", "2a", 0, 0, 0], ["Si", "4g", 0.3697, 0.8697, 0]]}}, "values": {"formation_energy_eV_per_atom": -0.7, "energy_above_hull_meV_per_atom": 99, "cohesive_energy_eV_per_atom": 4.96, "band_gap_eV": 0.0, "states_at_fermi_level_per_eV_per_atom": 0.41, "unenhanced_sommerfeld_coefficient_mJ_per_K2_per_mol_of_atoms": 0.96, "density_g_per_cm3": 12.36, "volume_Å3_per_atom": 15.39, "magnetic_order": "none", "formation_energy_with_spin_orbit_eV_per_atom": -0.672, "band_gap_with_spin_orbit_eV": 0.0, "states_at_fermi_level_with_spin_orbit_per_eV_per_atom": 0.39, "dimensions_of_bonding": 3, "is_polar": false, "nearest_neighbours_Å": {"Pt–Si": 2.42, "Mg–Si": 2.62, "Pt–Zn": 2.68}, "neighbours": {"Mg": "3 Si (1 at 2.62 and 2 at 2.82 Å) and 10 Pt (2 at 2.86, 4 at 2.98 and 4 at 3.12 Å)", "Pt1": "4 Si at 2.47 Å, 4 Pt at 2.85 Å and 4 Mg at 2.86 Å", "Pt2": "2 Si at 2.42 Å (95° apart), 2 Zn at 2.68 Å, 4 Pt (2 at 2.84, 1 at 2.85 and 1 at 2.93 Å) and 4 Mg (2 at 2.98 and 2 at 3.12 Å)", "Zn": "8 Pt at 2.68 Å [distorted cube]", "Si": "6 Pt (4 at 2.42 and 2 at 2.47 Å) and 3 Mg (1 at 2.62 and 2 at 2.82 Å)"}, "shortest_distances_of_other_pairs_Å": {"Si–Si": 3.42, "Mg–Zn": 3.45, "Mg–Mg": 3.56, "Zn–Zn": 3.56, "Zn–Si": 3.64}, "lowest_mixture_of_other_formulas": [{"formula": "Mg2Pt3Si", "space_group": "R-3m", "share_of_atoms": 0.3, "formation_energy_eV_per_atom": -0.87, "structure_is_by_analogy": true}, {"formula": "Mg4Pt7Si6", "space_group": "Im-3m", "share_of_atoms": 0.283, "formation_energy_eV_per_atom": -0.824, "structure_is_by_analogy": true}, {"formula": "MgPt4Zn3", "space_group": "I4/mmm", "share_of_atoms": 0.267, "formation_energy_eV_per_atom": -0.71, "structure_is_from": "Alexandria"}, {"formula": "Pt2Si", "space_group": "I4/mmm", "share_of_atoms": 0.15, "formation_energy_eV_per_atom": -0.769, "structure_is_from": "the Materials Project"}], "energy_above_that_mixture_meV_per_atom": 99}, "notes_on_the_results": {"notes": ["No lower state came from starting with parallel spins."]}, "run_times": {"relaxation_and_ground_state": ["The learned potential PET-MAD, first guess at the structure, which DFT may not use (20 atoms): 8 s on 4 vCPUs (Intel Xeon).", "Our DFT code, r²SCAN single point, 4 runs (20 atoms): from 21 s (108 k-points, light settings) to 55 s (108 k-points, spin-polarised, light settings) on 4 vCPUs (Intel Xeon), summing to 2.5 min.", "Our DFT code, r²SCAN single point (20 atoms, 288 k-points): 17 s on 16 vCPUs (Intel Xeon).", "Our DFT code, r²SCAN relaxation, 2 runs (20 atoms): 16 s (112 k-points, 6 steps) and 35 s (288 k-points, 5 steps) on 16 vCPUs (Intel Xeon).", "Our DFT code, r²SCAN single point with band energies (20 atoms, 144 k-points, bands at 93 k-points): 35 s on 16 vCPUs (Intel Xeon).", "Our DFT code, r²SCAN single point with density of states (20 atoms, 64 k-points, 512-point k-mesh for the density of states): 15 s on 16 vCPUs (Intel Xeon).", "Our DFT code, r²SCAN+SOC single point with density of states (20 atoms, 64 k-points, 512-point k-mesh for the density of states): 63 s on 16 vCPUs (Intel Xeon).", "Together these used 59 vCPU-minutes."]}}